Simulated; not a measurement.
{"formula": "In3GaP4", "space_group": "P-43m", "property": "point defect", "of": {"defect": "interstitial In"}, "method": {"name": "r²SCAN supercell at one k-point, searched from several starting structures in PBEsol, corrected for its size, and set against HSE06's band edges", "program": "VASP 6.6.1, with our DFT code for the band edges and the permittivity, and pydefect 0.10.1 for the correction", "known_error": "This sort of defect wasn't checked systematically, but donors' levels deeper than 0.1 eV were 0.4 eV from measured ones on average, and anion vacancies' 0.6 eV; formation energies were 0.5 eV off for Schottky and Frenkel pairs, nearly all in halides, and a like calculation of neutral oxygen vacancies was 0.8 eV off."}, "notes": ["The remaining notes are on the crystal's structure and ground state.", "The gap in r²SCAN is typically 20 to 30% too narrow, by our tests."], "caution": "Some of these results are doubtful; see the notes after them.", "values": {"host_band_gap_eV": 1.57, "stable_charges": [3, 2, 1, 0], "transition_levels": [{"charges": "+3/+2", "above_valence_band_eV": 0.35, "below_conduction_band_eV": 1.22}, {"charges": "+2/+1", "above_valence_band_eV": 0.63, "below_conduction_band_eV": 0.94}, {"charges": "+1/0", "above_valence_band_eV": 1.56, "below_conduction_band_eV": 0.01, "kind": "shallow donor"}], "formation_energy_with_fermi_level_at_valence_band_top_eV": {"+3": 0.72, "+2": 1.07, "+1": 1.7, "0": 3.26}, "formation_energy_with_fermi_level_in_mid_gap_eV": 2.49, "growth_for_these_energies": {"favours_the_defect": "most", "chemical_potentials_from_elements_at_0_K_eV": {"In": 0.0}, "in_equilibrium_with": ["the phases into which the crystal would decompose, in its place", "elemental In"]}, "opposite_growth": {"chemical_potentials_from_elements_at_0_K_eV": {"In": -0.76}, "in_equilibrium_with": ["the phases into which the crystal would decompose, in its place", "elemental P", "solid GaP from the Materials Project"], "adds_to_formation_energy_eV": 0.75}, "unpaired_electrons": {"+3": 0, "+2": 1, "+1": 0}, "capture_of_a_carrier": {"charge_before": 2, "captures": "electron", "zero_phonon_line_eV": 0.94, "relaxation_energy_eV": 0.13, "mean_phonon_energy_meV": null, "huang_rhys_factor": null, "classical_barrier_to_nonradiative_capture_eV": null, "emission_peak_if_radiative_eV": 0.8, "emission_width_at_300_K_eV": 0.2}}, "structure": {"cell": {"a": 5.792}, "sites": [["In", "3c", 0, 0.5, 0.5], ["Ga", "1a", 0, 0, 0], ["P", "4e", 0.2388, 0.2388, 0.2388]], "relaxed_in": "r²SCAN", "starting_structure": "a calculated one from the Alexandria database"}, "ground_state": {"method": "r²SCAN", "program": "our DFT code", "energy_above_hull_meV_per_atom": 19, "magnetic_order": "none"}, "notes_on_the_results": {"notes": ["Charges from +3 to −1 were calculated, in a supercell of 48 atoms whose images lie 10.0 Å apart. There, at one mean-value k-point, away from Γ, VASP relaxed 26 defect structures with PBEsol, and then, with r²SCAN, the best at each charge that the defect held. A relaxation stops, often at its first step in the second functional, once it is predicted to gain under 4 meV more in the first or 8 meV in the second, and that gain is counted. One that runs out of steps may have up to 50 meV left. The size correction (after Kumagai and Oba) uses a static permittivity of 12.5.", "Aligned by the mean electrostatic potential, HSE06's valence-band top lies 0.24 eV below r²SCAN's, and its conduction-band bottom 0.11 eV above r²SCAN's, whose gap is 1.22 eV with the supercell's settings. Unless it is said below, a deep level stays put while those edges move, so its depth changes by that edge's shift.", "The level (+1/0) is shallow: no deeper state of its electron was found by a search that began in PBEsol, and a hydrogen-like model with a calculated band mass of 0.11 free-electron masses binds it by under 0.01 eV.", "At a charge of +3, it has 4 P at 2.49 to 2.65 Å, and one Ga atom has moved 2.9 Å away from it. At a charge of +2, with one unpaired electron and 33% of the atoms' spin on one Ga, it has 4 P at 2.52 to 2.65 Å and 1 Ga at 3.07 Å, and one Ga atom has moved 2.9 Å away from it. At a charge of +1, it has 4 P at 2.53 to 2.65 Å and 1 Ga at 3.03 Å, and one Ga atom has moved 2.9 Å away from it.", "These energies put the crystal 19 meV per atom above its competing phases of other formulas, which is within the functional's error, so it is taken as level with them, which narrows the chemical potentials' range or fixes them.", "At a charge of +2 the defect can capture an electron from the conduction-band bottom, which frees 0.94 eV. The atoms then move, and give 0.13 eV to phonons, so the emission peaks at 0.80 eV. Of that relaxation, 0.07 eV is the correction for the cell's size, mostly for the ions' polarisation beyond it. The motion and its forces are only those within the cell. They relax too little within the cell for the phonons' energy to be told from noise, but by a classical estimate the band is 0.20 eV wide at half its height at 300 K. As it came, that energy is 31 meV, for a Huang–Rhys factor of 4.4, which is only for information. The two states' parabolas cross 1.2 eV up, which is the classical barrier to capture without light. Any error in HSE06's gap passes into these energies. With so little relaxation the barrier can't be told from noise either. In our tests in GaN, this method's emission peaks were 0.15 to 0.9 eV too low.", "At charges of +3, +1 and −1, eight of the structures began with this In exchanged with a nearby Ga, or in a further void, between cations. Low-lying results were relaxed at neighbouring charges too. The promising ones were relaxed with r²SCAN too, and were to count only where they lay over 0.05 eV below the best other structure. In VASP's runs with r²SCAN, those led to a lower structure than the rest of the search did, by 0.43 eV at +3, 0.67 eV at +2, 0.51 eV at +1 and 0.32 eV at −1. At +3, +2, +1 and −1 this In has taken the place of one Ga, and lies 0.15 to 0.23 Å from that site. So the defect is there really In on Ga's site, with an interstitial Ga 3.03 to 3.11 Å away. At +3 that Ga has 4 P at 2.42 Å. No barrier between the forms was calculated, so a higher one may persist, with other levels. With a shallow or a trapped carrier, the defect keeps the form that it has at the charge which binds that carrier. Once this In has the site of one Ga, and that atom lies about 4.5 Å away or more, the two are taken as separate defects, and aren't counted here. Those may together cost less.", "Where this defect's charge is +3, +2 or −1, an atom has left its site, or a carrier lies some way off, so the defect has no clear centre. The size correction's point charge is then put at whichever of several places, among the defect's parts, makes the correction largest. One point charge describes so extended a defect only roughly, so those energies and their levels are less sure.", "With the Fermi level at the valence-band top, the formation energy is 5.73 eV at a charge of −1. By these runs that charge is never stable, and in a larger cell the defect may not keep it.", "The size correction reaches 1.9 eV, so the energy at a charge of +3 is less sure. Each charge's spin was chosen in PBEsol, at a k-point that splits degenerate levels, so a higher one may be the true one. Only its likeliest places were calculated, so a lower one may have been missed. Only the nearest neighbours are listed, so longer bonds may be left out."]}, "run_times": {"this_property": ["Our DFT code, r²SCAN single point (8 atoms, 54 k-points): 4 s on 4 vCPUs (Intel Xeon 6975P-C).", "Our DFT code, HSE06 single point with band energies (8 atoms, 5×5×5 k-mesh, bands at 2 k-points): 37 s on 16 vCPUs (AMD EPYC).", "Our DFT code, r²SCAN single point with band energies (8 atoms, 5×5×5 k-mesh, bands at 4 k-points): 7 s on 4 vCPUs (AMD EPYC).", "Our DFT code, r²SCAN DFPT Γ-point phonons, permittivity and Born charges with their ground state (8 atoms, 108 k-points, 500-point k-mesh for the density and further k-points of its own for the field's response): 28 s on 16 vCPUs (AMD EPYC).", "pydefect, finite-size charge corrections, 32 runs: 2 to 4 s each on 4 vCPUs, summing to 84 s.", "Its runs, timed or not, include those on the perfect crystal, and any on an element, but not those behind its hull of competing phases."]}}